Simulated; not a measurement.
{"formula": "Rb3NaBe2F8", "space_group": "P-3m1", "property": "band gap under pressure", "method": {"name": "r²SCAN, from cells of slightly less and more volume with the shape and atoms relaxed, at 0 K", "program": "dft", "known_error": "In our tests of r²SCAN on nine mostly stiff crystals without moments, the gap's dE/d ln V was on average 1.0 eV from the measured one and its dE/dP 7 meV per GPa, though a soft crystal's error per GPa can be many times that."}, "notes": ["The remaining notes are on the crystal's structure and ground state.", "The gap of a halide in r²SCAN is typically 25 to 35% too narrow, by our tests."], "structure": {"cell": {"a": 5.722, "c": 7.452}, "sites": [["Rb", "1a", 0, 0, 0], ["Rb", "2d", "1/3", "2/3", 0.3232], ["Na", "1b", 0, 0, 0.5], ["Be", "2d", "1/3", "2/3", 0.7585], ["F", "2d", "1/3", "2/3", 0.9617], ["F", "6i", 0.1857, 0.8143, 0.6816]], "relaxed_in": "r²SCAN", "starting_structure": "a measured one from the Crystallography Open Database"}, "values": {"gap_slope_with_pressure_meV_per_GPa": 163, "gap_slope_with_log_volume_eV": -6.08, "least_direct_gap_slope_with_log_volume_eV": -6.05, "hydrostatic_bulk_modulus_GPa": 37.2}, "ground_state": {"method": "r²SCAN", "program": "dft", "energy_above_hull_meV_per_atom": 0, "band_gap_eV": 7.77, "magnetic_order": "none"}, "notes_on_the_results": {"notes": ["With 2% less and more volume (steps of 0.02 in ln V), and the shape and atoms relaxed, the pressure changes by +0.78 and −0.70 GPa, which is a bulk modulus of 37.2 GPa. Each 1% of volume changes a by 0.33% and c by 0.34%.", "The r²SCAN gap changes by +123 meV when squeezed and by −120 meV when stretched, so dE/d ln V is −6.08 eV and dE/dP is 163.4 meV per GPa.", "The least direct gap changes by +122 meV when squeezed and by −120 meV when stretched, so its dE/d ln V is −6.05 eV and its dE/dP is 162.7 meV per GPa."]}, "run_times": {"this_property": ["r²SCAN relaxation in a fixed cell, 5 runs (14 atoms, 240 k-points): from 5 s (1 step) to 11 s (5 steps) on 16 vCPUs (AMD EPYC), summing to 40 s.", "r²SCAN single point with band energies, 3 runs (14 atoms, 48 k-points, bands at 36 k-points): 10 to 11 s each on 4 vCPUs (AMD EPYC), summing to 31 s.", "Together these used 13 vCPU-minutes."]}}